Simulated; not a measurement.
{"formula": "Rb2Pt3S4", "space_group": "Fmmm", "property": "point defect", "of": {"defect": "P on S's site"}, "method": {"name": "DD-RSH-CAM supercell at one k-point, with the atoms held where r²SCAN+rVV10 left them after a search in PBEsol, and corrected for its size", "program": "VASP 6.6.1, with our DFT code for the band gap and the permittivities, and pydefect 0.10.1 for the correction", "known_error": "Four deep acceptors' levels were 0.4 to 1.2 eV deeper than measured."}, "notes": ["Charges from +1 to −1 were calculated, in a supercell of 54 atoms whose images lie 10.9 Å apart. There, at one mean-value k-point, away from Γ, VASP relaxed nine defect structures with PBEsol, and then, with r²SCAN+rVV10, the best at each charge that the defect held. A relaxation stops, often at its first step in the second functional, once it is predicted to gain under 4 meV more in the first or 8 meV in the second, and that gain is counted. One that runs out of steps may have up to 50 meV left. The size correction (after Kumagai and Oba) uses a static permittivity of 6.9 to 10.1 by axis.", "Only the nearest neighbours are listed, so longer bonds may be left out.", "The remaining notes are on the crystal's structure and ground state.", "The gap in r²SCAN+rVV10 is typically 20 to 30% too narrow, by our tests."], "caution": "Some of these results are doubtful; see the notes after them.", "structure": {"cell": {"a": 6.344, "b": 10.894, "c": 12.715}, "sites": [["Rb", "8i", 0, 0, 0.3479], ["Pt", "4a", 0, 0, 0], ["Pt", "8e", 0.25, 0.25, 0], ["S", "16m", 0, 0.1671, 0.1172]], "relaxed_in": "r²SCAN+rVV10", "starting_structure": "a measured one from the Crystallography Open Database"}, "values": {"host_band_gap_eV": 3.03, "stable_charges": [1, 0, -1], "transition_levels": [{"charges": "+1/0", "above_valence_band_eV": 0.4, "below_conduction_band_eV": 2.63}, {"charges": "0/-1", "above_valence_band_eV": 1.07, "below_conduction_band_eV": 1.97}]}, "ground_state": {"method": "r²SCAN+rVV10", "program": "our DFT code", "energy_above_hull_meV_per_atom": 16, "magnetic_order": "none"}, "notes_on_the_results": {"notes": ["VASP then ran DD-RSH-CAM on four of the defect's structures and on the perfect cell, with the atoms held. Those are the states that were stable in r²SCAN or might become so, and the hybrid hasn't tested any other charge. The valence-band top is the perfect cell's highest level, moved by r²SCAN's step from its k-point to the true top, and the gap of 3.0 eV is DD-RSH-CAM's by our DFT code. These values leave out spin–orbit coupling, which narrows the ground state's gap by 0.02 eV. DD-RSH-CAM's share of exact exchange falls from 100% at short range to 17% at long range, which is the inverse of the crystal's electronic permittivity, and is half way between at 0.4 Å. Where a band edge is made of d levels whose shell isn't full, DD-RSH-CAM's gap can be far too wide: by 1 to 3 eV in the monoxides from MnO to NiO (Liu et al., 2020, J. Phys.: Condens. Matter 32, 015502). In our tests it is 0.7 eV too wide in TiO₂, whose shell is empty, and in LiCoO₂, whose cobalt has no moment, it is 6.5 eV where HSE06 gives 4.2.", "As the Fermi level rises through the gap, the defect's charge goes from +1 to 0, then −1. (+1/0) lies 0.40 eV above the valence-band top and 2.63 eV below the conduction-band bottom. (0/−1) lies 1.07 eV above the valence-band top and 1.97 eV below the conduction-band bottom.", "Counting from the valence-band top, the study from r²SCAN+rVV10's energies, in HSE06's gap of 2.4 eV, has (+1/0) at 0.40 eV; (0/−1) at 0.91 eV. That puts (+1/0) 1.96 eV and (0/−1) 1.45 eV below HSE06's conduction-band bottom.", "At a charge of −1, it has 3 Pt at 2.32 Å, where S had 3 Pt at 2.36 Å. At a charge of 0, with one unpaired electron and 51% of the atoms' spin on two Pt, it has 3 Pt at 2.31 to 2.33 Å, where S had 3 Pt at 2.36 Å. At a charge of +1, it has 3 Pt at 2.29 to 2.35 Å, where S had 3 Pt at 2.36 Å.", "Another form of this crystal is 1 meV per atom lower, so this one may be unstable to a distortion that this supercell can't hold."]}, "run_times": {"this_property": ["Our DFT code, r²SCAN DFPT permittivity and Born charges with their ground state (9 atoms, 105 k-points, further k-points of its own for the field's response): 19 s on 16 vCPUs (AMD EPYC).", "Our DFT code, RPA@r²SCAN dielectric matrix at one q-point with its ground state (9 atoms, 3 k-points, 916 empty bands, 150 eV screening cutoff): 20 s on 16 vCPUs (Intel Xeon).", "Our DFT code, DD-RSH-CAM single point (9 atoms, 45 k-points): 37 s on 16 vCPUs (Intel Xeon).", "Our DFT code, DD-RSH-CAM's screened stand-in single point with band energies (9 atoms, 45 k-points, bands at 6 k-points): 48 s on 16 vCPUs (AMD EPYC).", "Our DFT code, r²SCAN single point, 2 runs (9 atoms): 6 s (45 k-points) and 10 s (180 k-points) on 4 vCPUs (AMD EPYC).", "Our DFT code, r²SCAN single point with band energies, 3 runs (9 atoms, 45 k-points): from 6 s (bands at 15 k-points) to 13 s (bands at 60 k-points) on 4 vCPUs (AMD EPYC), summing to 27 s.", "Our DFT code, HSE06 single point with band energies (9 atoms, 45 k-points, bands at 6 k-points): 73 s on 16 vCPUs (Intel Xeon).", "Our DFT code, r²SCAN single point with band energies (9 atoms, 5×5×5 k-mesh, bands at 4 k-points): 12 s on 4 vCPUs (Intel Xeon).", "Our DFT code, r²SCAN DFPT Γ-point phonons, permittivity and Born charges with their ground state (9 atoms, 105 k-points, further k-points of its own for the field's response): 27 s on 16 vCPUs (AMD EPYC).", "pydefect, finite-size charge corrections, 17 runs: 2 to 4 s each on 4 vCPUs (AMD EPYC), summing to 51 s.", "Its runs, timed or not, include those on the perfect crystal, and the semilocal search for the defect's structures."]}}